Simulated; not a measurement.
{"formula": "KYCuS3", "space_group": "P2_1/m", "property": "relaxed structure and formation energy", "method": {"name": "r²SCAN+rVV10", "program": "dft"}, "notes": ["A learned potential took the relaxation's first steps, and DFT finished it. No distortion of lower symmetry was looked for, except any that an order of spins or orbitals brings, so the crystal may be unstable against one.", "The hull is built from a list of measured and predicted phases of these elements, in the same method. Most of those were relaxed by a learned potential and then loosely by DFT, which in a few left the potential's cell as it was.", "In our tests the cohesive energies of 22 transition metals missed by 0.4 eV per atom on average, and a compound carries its elements' errors in proportion.", "The states at the Fermi level are averaged over about 0.1 eV.", "A label such as S1 counts that element's sites, in the structure's order.", "The formation energy is relative to bcc K, hcp Y (ferromagnetic in r²SCAN+rVV10, unlike the real metal; the moments lower that metal by about 40 meV per Y atom), fcc Cu and orthorhombic S₈.", "Our list of phases has no other structure of this formula, so none was compared."], "values": {"formation_energy_eV_per_atom": -1.478, "energy_above_hull_meV_per_atom": 89, "cohesive_energy_eV_per_atom": 4.58, "band_gap_eV": 0.0, "states_at_fermi_level_per_eV_per_atom": 0.54, "unenhanced_sommerfeld_coefficient_mJ_per_K2_per_mol_of_atoms": 1.27, "density_g_per_cm3": 3.27, "volume_Å3_per_atom": 24.38, "magnetic_order": "none", "dimensions_of_bonding": 3, "is_polar": false, "nearest_neighbours_Å": {"Cu–S": 2.27, "Y–S": 2.71, "K–S": 3.16}, "neighbours": {"K": "7 S at 3.16 to 3.38 Å", "Y": "6 S (1 at 2.71, 4 at 2.72 and 1 at 2.83 Å) and 2 Cu at 3.31 Å [YS₆ octahedron, angles 84 to 95°]", "Cu": "4 S (1 at 2.27 and 3 at 2.29 Å), 2 Cu at 2.83 Å and 2 Y at 3.31 Å [CuS₄ tetrahedron, angles 104 to 117°]", "S1": "1 Cu at 2.27 Å, 2 Y at 2.72 Å and 3 K (2 at 3.22 and 1 at 3.26 Å)", "S2": "3 Y (1 at 2.71 and 2 at 2.72 Å) and 2 K at 3.16 Å", "S3": "3 Cu at 2.29 Å, 1 Y at 2.83 Å and 2 K at 3.38 Å"}, "shortest_distances_of_other_pairs_Å": {"K–Cu": 3.68, "Y–Y": 3.88, "K–K": 3.92}, "lowest_mixture_of_other_formulas": [{"formula": "KYS2", "space_group": "R-3m", "share_of_atoms": 0.667, "formation_energy_eV_per_atom": -2.206, "structure_is_from": "the Materials Project"}, {"formula": "CuS", "space_group": "R-3m", "share_of_atoms": 0.333, "formation_energy_eV_per_atom": -0.291, "structure_is_from": "our own calculations"}], "energy_above_that_mixture_meV_per_atom": 89}, "structure": {"cell": {"a": 8.561, "b": 3.923, "c": 9.039, "beta": 105.5}, "sites": [["K", "2e", 0.1979, 0.25, 0.2364], ["Y", "2e", 0.6711, 0.25, 0.1426], ["Cu", "2e", 0.0824, 0.25, 0.6048], ["S", "2e", 0.1103, 0.25, 0.8621], ["S", "2e", 0.5413, 0.25, 0.8345], ["S", "2e", 0.8164, 0.25, 0.4635]], "relaxed_in": "r²SCAN+rVV10", "before_relaxation": {"source": "a calculated one from the Alexandria database", "space_group": "P2_1/m", "cell": {"a": 8.722, "b": 3.959, "c": 9.289, "beta": 106.9}, "sites": [["K", "2e", 0.1976, 0.25, 0.2308], ["Y", "2e", 0.6696, 0.25, 0.1446], ["Cu", "2e", 0.0849, 0.25, 0.6041], ["S", "2e", 0.1146, 0.25, 0.8577], ["S", "2e", 0.5423, 0.25, 0.84], ["S", "2e", 0.8167, 0.25, 0.4632]]}}, "notes_on_the_results": {"notes": ["Through its 6 S, Y shares edges with 4 Y and 2 Cu, and a corner with 1 Cu. Through its 4 S, Cu shares edges with 2 Y and 2 Cu, and corners with 1 Y and 2 Cu (Cu–S–Cu 117°). That count leaves out K.", "The CuS in the mixture lies 8 meV per atom below a measured form, which is in space group P6_3/mmc (COD 9009723).", "No lower state came from starting with parallel or opposed spins."], "on_the_method": {"known_error": "On compounds with a large volume per atom in our tests, it missed measured formation enthalpies by 0.06 eV per atom and volumes by 1.7% on average. Its competing phases and elements may have used any of our builds. Put on one zero, their energies agreed within 0.13 meV per atom in nine of ten, but about one magnetic run in fifty ended in another state."}}, "run_times": {"relaxation_and_ground_state": ["The learned potential PET-MAD, first guess at the structure, which DFT may not use (12 atoms): 17 s on 4 vCPUs (AMD EPYC).", "r²SCAN+rVV10 single point (12 atoms, 36 k-points, spin-polarised): 36 s on 4 vCPUs (Intel Xeon).", "r²SCAN+rVV10 single point, 12 runs: from 7 s (12 atoms, 120 k-points, light settings) to 70 s (24 atoms, 60 k-points, spin-polarised, light settings) on 16 vCPUs (Intel Xeon), summing to 5.0 min.", "r²SCAN+rVV10 relaxation (12 atoms, 144 k-points, 6 steps): 21 s on 16 vCPUs (Intel Xeon).", "r²SCAN+rVV10 single point with band energies (12 atoms, 150 k-points, bands at 226 k-points): 17 s on 16 vCPUs (Intel Xeon).", "Together these used 93 vCPU-minutes."]}}